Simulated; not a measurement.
{"material": "amorphous Sb₄₀Si₂₂Se₃₈", "family": "infrared chalcogenide glasses", "design": {"base": "Se", "second": "Si", "second_percent": 22, "third": "Sb", "third_percent": 40, "fourth": null, "fourth_percent": 0}, "nominal_atomic_percent": {"Sb": 40.0, "Se": 38.0, "Si": 22.0}, "method": "One cell of this glass, which learned potentials quenched from the melt and DFT then relaxed. One cell's values scatter about the glass's. The melts were cooled under a load, which was chosen to bring six trial glasses near their measured densities. So fast a quench leaves more disorder than a real glass has, and the composition may really crystallise or unmix. VASP then calculated the cells in r²SCAN+rVV10 at one k-point, without spin. A cell counts as relaxed if no force is over 0.15 eV/Å. A learned potential proposes how the ions follow a strain or a field, and directions in which it slides are pinned. That can leave one cell's modulus a fifth too high. The moduli are Voigt's averages, an upper bound. Neighbours are counted within 0.4 Å of the sum of their covalent radii but not across four-membered rings, and their means are over the atoms. The mean bond length averages each kind of bond's median. The formation energy is from the elements' crystals and molecules, whose runs had their own cutoff and k-meshes, with no correction. The electrons' responses are plain r²SCAN's. The spectrum is of independent electrons on a finer mesh, with the empty bands raised by HSE06's shift. Tauc's line is fitted where α is 100,000 to 400,000 per cm. The index is at 1550 nm, from that spectrum alone. The index leaves out the defects' absorption, below the Tauc gap or under 0.25 eV in r²SCAN. A nearly gapless cell's index can be a fifth from the others'.", "check_against_measurements": {"summary": "Against measurements on chalcogenide films and glasses, this method's mean error, and its root-mean-square error in a change, were: density 3% low and 4% (32 cases, and 1 with no value); Young's modulus 14% low and 20% (32 cases); index 7% high and 11% (18 cases); dielectric constant κ 4% high and 24% (8 cases, and 2 with no value); Tauc gap 22% low and 29% (27 cases). Over amorphous materials of all sorts, they were 1% high and 2% for 50 bond lengths, and 1% high and 13% for 53 coordination numbers. Between like materials the Tauc gap did no better than predicting no change. There were too few cases to judge dielectric constant κ. No formation energy or thermal conductivity was compared.", "properties": {"density": {"bar": "met", "least_change_taken_as_resolved": "10%"}, "Young's modulus": {"bar": "missed, with an error in a change of 20%, against a bar of 13% and 44% for predicting no change", "least_change_taken_as_resolved": "22%"}, "refractive index": {"bar": "missed, with an error in a change of 11%, against a bar of 3.5% and 22% for predicting no change", "least_change_taken_as_resolved": "13%"}, "mean bond length": {"bar": "missed, with an error in a change of 2.7% among films, against a bar of 2% and 22% for predicting no change", "least_change_taken_as_resolved": "4%"}, "mean coordination number": {"bar": "missed, with an error in a change of 13% (15% among films), against a bar of 10% and 69% for predicting no change", "least_change_taken_as_resolved": "17%"}}, "failed": {"Tauc gap, between like materials": "an error in a change of 29%, against a bar of 9% and 24% for predicting no change"}}, "caution": "Some of these results are doubtful; see the notes after them.", "atoms_in_the_cell": {"Sb": 40, "Se": 38, "Si": 22}, "density_g_per_cm3": 4.633, "youngs_modulus_gpa": 26.031, "mean_coordination": 2.9, "mean_bond_length_angstrom": 2.575, "formation_energy_ev_per_atom": -0.124, "static_dielectric_constant": 17.189, "refractive_index": 3.867, "tauc_gap_ev": 0.811, "bulk_modulus_gpa": 18.447, "shear_modulus_gpa": 10.291, "electronic_dielectric_constant": 12.186, "hse06_gap_between_levels_at_gamma_ev": 0.752, "failures": [], "structure_from_the_learned_potential": {"cubic_cell_side_angstrom": 14.492, "positions_angstrom": {"Sb": [[10.403, 14.43, 14.248], [1.443, 9.297, 5.698], [11.459, 9.138, 5.141], [6.253, 10.948, 13.145], [8.921, 3.159, 1.732], [1.369, 3.063, 2.103], [6.924, 9.219, 5.22], [10.708, 1.396, 11.756], [6.642, 7.18, 3.234], [11.7, 11.769, 1.632], [12.883, 13.973, 3.302], [4.298, 4.224, 7.467], [9.664, 10.687, 3.477], [1.88, 4.002, 8.919], [14.348, 10.42, 7.877], [0.795, 14.407, 1.775], [13.539, 4.054, 3.369], [9.014, 7.587, 6.312], [13.41, 9.877, 3.034], [7.716, 1.027, 0.106], [2.916, 3.368, 4.586], [10.9, 6.897, 3.281], [0.004, 1.693, 12.64], [5.53, 8.149, 7.61], [3.094, 6.898, 6.885], [9.6, 5.404, 0.136], [11.054, 7.736, 9.3], [6.09, 1.585, 6.184], [3.207, 6.169, 4.132], [11.574, 2.058, 1.317], [9.035, 8.278, 1.625], [12.109, 3.419, 13.338], [8.005, 2.505, 12.222], [0.653, 7.506, 1.485], [0.375, 6.615, 4.173], [5.637, 2.085, 10.629], [5.678, 3.212, 3.805], [8.604, 5.465, 4.436], [12.769, 5.819, 1.212], [7.283, 5.09, 13.077]], "Se": [[4.327, 5.997, 11.057], [10.773, 5.761, 11.016], [3.575, 9.107, 3.003], [13.904, 14.151, 14.088], [13.021, 3.479, 9.862], [0.408, 4.221, 6.732], [1.169, 11.346, 1.123], [10.052, 1.622, 4.845], [7.856, 13.884, 3.144], [12.076, 9.541, 10.926], [1.324, 12.047, 11.856], [1.393, 12.517, 8.239], [9.364, 1.666, 8.517], [9.392, 11.492, 12.725], [4.678, 11.45, 10.023], [11.367, 8.821, 14.389], [13.346, 0.109, 10.808], [3.962, 13.405, 14.173], [1.62, 1.405, 8.851], [6.453, 10.975, 1.21], [12.75, 11.845, 6.362], [3.586, 9.76, 13.246], [3.838, 2.453, 12.449], [11.142, 4.379, 6.797], [4.17, 5.4, 0.372], [1.288, 5.025, 12.956], [4.908, 1.536, 1.951], [2.37, 14.473, 4.875], [8.807, 12.96, 6.467], [10.862, 12.498, 9.342], [8.142, 9.794, 9.648], [7.613, 5.266, 9.093], [13.388, 6.931, 8.422], [6.8, 8.446, 13.051], [7.59, 13.465, 10.063], [2.243, 8.948, 9.7], [12.846, 0.859, 7.088], [5.025, 12.349, 6.432]], "Si": [[5.516, 4.526, 9.713], [4.628, 14.193, 5.128], [3.865, 9.99, 8.353], [8.514, 6.111, 11.039], [2.87, 11.501, 6.791], [13.078, 4.744, 7.951], [9.035, 11.739, 10.483], [1.86, 5.287, 0.712], [13.853, 1.5, 9.069], [14.029, 11.958, 4.466], [2.922, 10.574, 11.125], [5.562, 14.119, 2.988], [4.695, 12.406, 1.66], [3.546, 4.69, 12.773], [10.929, 2.083, 6.896], [2.93, 11.196, 2.737], [2.462, 11.736, 13.791], [8.455, 8.414, 11.484], [10.406, 9.33, 12.467], [9.226, 13.872, 8.502], [1.887, 12.117, 4.687], [8.18, 0.31, 5.234]]}}, "structure_relaxed_by_dft": {"cubic_cell_side_angstrom": 14.49, "positions_angstrom": {"Sb": [[10.562, 14.335, 13.925], [0.896, 9.024, 5.975], [11.337, 8.95, 5.327], [6.236, 10.917, 13.208], [8.753, 2.846, 1.725], [1.324, 3.118, 1.962], [6.56, 9.145, 5.088], [10.913, 1.485, 11.542], [6.343, 6.681, 3.571], [11.739, 12.929, 2.28], [13.699, 14.312, 3.907], [4.368, 4.235, 7.24], [10.187, 10.78, 3.456], [1.988, 4.22, 8.761], [14.344, 10.701, 8.089], [1.335, 14.46, 1.961], [13.464, 3.993, 3.296], [8.801, 7.852, 6.442], [12.911, 10.332, 2.545], [7.823, 0.837, 14.306], [2.868, 3.524, 4.406], [10.694, 6.856, 3.337], [0.13, 1.619, 12.968], [5.351, 8.194, 7.566], [2.815, 6.987, 6.995], [9.352, 5.214, 0.159], [11.089, 7.668, 9.341], [6.322, 1.889, 5.971], [3.009, 6.445, 4.175], [11.489, 1.853, 1.307], [8.545, 7.663, 1.549], [12.214, 3.308, 13.427], [8.069, 2.491, 12.006], [0.433, 7.432, 1.157], [0.065, 6.644, 3.889], [5.617, 1.999, 10.532], [5.627, 3.347, 3.523], [8.598, 5.446, 4.861], [12.511, 5.746, 1.162], [7.109, 4.991, 12.931]], "Se": [[4.285, 5.865, 10.817], [10.685, 5.688, 11.006], [3.686, 8.795, 2.067], [14.037, 14.092, 14.437], [13.257, 3.661, 10.012], [0.402, 4.207, 6.635], [1.281, 11.458, 1.381], [10.366, 1.607, 4.836], [8.003, 13.821, 3.097], [11.971, 9.484, 11.036], [1.418, 12.157, 12.032], [1.399, 12.797, 8.206], [9.271, 1.693, 8.438], [9.2, 11.417, 12.704], [4.7, 11.482, 10.077], [10.882, 8.587, 14.428], [13.474, 0.179, 10.995], [4.123, 13.223, 14.375], [1.73, 1.569, 9.01], [6.712, 10.939, 1.263], [12.733, 11.772, 6.305], [3.535, 9.698, 13.312], [4.056, 2.393, 12.552], [11.198, 4.435, 6.935], [4.053, 5.501, 0.21], [1.279, 4.936, 12.691], [5.026, 1.41, 1.843], [2.541, 0.31, 4.826], [8.964, 13.009, 6.381], [10.842, 12.56, 9.435], [8.102, 9.795, 9.507], [7.635, 5.158, 8.978], [13.471, 6.971, 8.548], [6.593, 8.365, 12.823], [7.518, 13.439, 9.921], [2.196, 9.1, 9.717], [12.86, 0.876, 7.392], [5.053, 12.809, 6.738]], "Si": [[5.525, 4.4, 9.512], [4.718, 14.448, 5.154], [3.81, 10.146, 8.337], [8.423, 6.044, 10.945], [2.98, 11.804, 6.857], [13.193, 4.777, 8.005], [8.948, 11.729, 10.435], [1.743, 5.286, 0.451], [13.991, 1.625, 9.278], [14.16, 11.814, 4.472], [2.953, 10.632, 11.215], [5.695, 14.094, 3.063], [4.878, 12.229, 1.872], [3.558, 4.628, 12.62], [10.995, 2.131, 6.974], [3.113, 10.796, 2.753], [2.511, 11.671, 13.95], [8.298, 8.366, 11.326], [10.18, 9.225, 12.443], [9.233, 13.89, 8.446], [1.94, 11.13, 4.86], [8.377, 0.386, 5.13]]}}, "notes_on_the_results": {"known_limit": "A later test found that the cells of amorphous Sb₄₀Si₂₂Se₃₈ have partly unmixed. On average, Sb is 64% of the atoms in a cell's richer half and 18% in the other, where a random mix would give about 48% and 32%. The means over the cells may therefore depend on their size, and needn't be a uniform film's."}, "run_times": ["melt and quench on a learned NEP in LAMMPS, and an anneal on PET-MAD-S 1.6, 6 runs (100 atoms): 661 to 1,560 s each on 4 vCPUs (AMD EPYC, Intel Xeon).", "r²SCAN+rVV10 relaxation in VASP, 6 runs (100 atoms): 360 to 2,335 s each on 16 vCPUs (AMD EPYC, Intel Xeon).", "r²SCAN response to a field in VASP, 4 runs (100 atoms): 2,670 to 7,060 s each on 16 vCPUs (AMD EPYC, Intel Xeon).", "r²SCAN+rVV10 force constants in VASP, 4 runs (100 atoms): 608 to 1,236 s each on 16 vCPUs (AMD EPYC).", "r²SCAN+rVV10 elastic constants in VASP, 6 runs (100 atoms): 650 to 1,425 s each on 16 vCPUs (AMD EPYC, Intel Xeon).", "HSE06 levels in VASP, 4 runs (100 atoms): 126 to 216 s each on 16 vCPUs (AMD EPYC, Intel Xeon).", "r²SCAN optical spectrum in VASP, 4 runs (100 atoms): 496 to 789 s each on 16 vCPUs (AMD EPYC)."]}